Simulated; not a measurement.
{"formula": "PtSbSe4", "space_group": "C2/m", "property": "Bader charges", "method": {"name": "r²SCAN+rVV10, with Bader's analysis of the density", "program": "our DFT code", "known_error": "In our tests on over 100 crystals, our DFT code's and VASP's mean charges of an element differed by 0.01 e in the median, and by about 0.3 e at most, in perchlorates, where our DFT code's match a calculation with all the electrons."}, "notes": ["Sites are numbered by element in the order of the structure's list, and are given only where an element's atoms differ by 0.05 e or more.", "A Bader charge is not an oxidation state: in a salt it's usually smaller, and in an alloy it also counts how the atoms share the space.", "Our own script averages the atoms' charges, and gives any maximum of the density on a bond between two like atoms of a non-metal or metalloid to those atoms.", "Electrons between the atoms, as in an electride, count as an atom's unless the density has a maximum there.", "The values leave out spin–orbit coupling."], "structure": {"cell": {"a": 11.89, "b": 3.768, "c": 6.544, "beta": 101.05}, "sites": [["Pt", "2a", 0, 0, 0], ["Sb", "2d", 0, 0.5, 0.5], ["Se", "4i", 0.133, 0, 0.3494], ["Se", "4i", 0.3777, 0, 0.0955]], "relaxed_in": "r²SCAN+rVV10", "starting_structure": "a calculated one from the Alexandria database"}, "values": {"mean_charges_e": {"Pt": 0.18, "Sb": 1.09, "Se": -0.32}, "charges_of_unlike_sites_e": {"Se1": -0.4, "Se2": -0.24}, "mean_basin_volumes_Å3": {"Pt": 17.7, "Sb": 19.7, "Se": 26.6}}, "ground_state": {"method": "r²SCAN+rVV10", "program": "our DFT code", "energy_above_hull_meV_per_atom": 47, "magnetic_order": "none"}, "run_times": {"this_property": ["Our DFT code, r²SCAN+rVV10 single point with Bader charges (6 atoms, 756 k-points): 14 s on 16 vCPUs (AMD EPYC)."]}}